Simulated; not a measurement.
{"formula": "Mg2Pt3O8", "space_group": "C2/m", "property": "point defect", "of": {"defect": "Ni on Mg's site"}, "method": {"name": "HSE06 supercell at one k-point, with the atoms held where r²SCAN left them after a search in PBEsol, and corrected for its size", "program": "VASP 6.6.1, with our DFT code for the band gap and the permittivities, and pydefect 0.10.1 for the correction", "known_error": "Twelve levels of V to Ni in five semiconductors, none an oxide or halide, lay 0.2 eV too near the valence band on average and up to 0.75."}, "notes": ["Charges from +2 to −4 were calculated, in a supercell of 78 atoms whose images lie 9.6 Å apart. There, at one mean-value k-point, away from Γ, VASP relaxed 37 defect structures with PBEsol, and then, with r²SCAN, the best at each charge that the defect held. A relaxation stops, often at its first step in the second functional, once it is predicted to gain under 4 meV more in the first or 8 meV in the second, and that gain is counted. One that runs out of steps may have up to 50 meV left. The size correction (after Kumagai and Oba) uses a static permittivity of 7.3 to 10.3 by axis.", "An electron that might trap itself beside it wasn't sought.", "The remaining notes are on the crystal's structure and ground state.", "In our tests on compounds of Rh, Ir, Pd, Pt or Au with oxygen or a halogen, the gap in r²SCAN was typically 30 to 50% narrower than HSE06's, which may itself be too wide."], "caution": "Some of these results are doubtful; see the notes after them.", "structure": {"cell": {"a": 9.634, "b": 6.03, "c": 5.297, "beta": 100.75}, "sites": [["Mg", "4i", 0.2976, 0, 0.9202], ["Pt", "2a", 0, 0, 0], ["Pt", "4h", 0, 0.2516, 0.5], ["O", "4i", 0.1046, 0, 0.3645], ["O", "4i", 0.3961, 0, 0.6274], ["O", "8j", 0.1224, 0.2276, 0.8574]], "relaxed_in": "r²SCAN", "starting_structure": "a calculated one from the Alexandria database"}, "values": {"stable_charges": null, "transition_levels": null}, "ground_state": {"method": "r²SCAN", "program": "our DFT code", "energy_above_hull_meV_per_atom": 35, "magnetic_order": "none"}, "notes_on_the_results": {"notes": ["VASP then ran HSE06 on eight of the defect's structures and on the perfect cell, with the atoms held. Those are the states that were stable in r²SCAN or might become so, with any other spin that lay lowest in PBEsol but that neither of the two could hold, and the hybrid hasn't tested any other charge. The valence-band top is the perfect cell's highest level, moved by r²SCAN's step from its k-point to the true top, and the gap of 3.0 eV is HSE06's by our DFT code. These values leave out spin–orbit coupling, which widens the ground state's gap by 0.04 eV.", "Its levels in HSE06 aren't settled, since not every run finished soundly.", "Counting from the valence-band top, the study from r²SCAN's energies, in the same gap, has (0/−1) at 2.66 eV; (−1/−2) at 2.83 eV. Not all of that study's levels are settled.", "These further numbers aren't settled. By HSE06's own states, at +1, 0, −1, −2, −3 and −4, (0/−2) lies 0.28 eV below the conduction-band bottom.", "The remaining notes are on the crystal's structure and ground state.", "Another structure of this formula, one built by analogy with a form of Ca₂Pt₃O₈, in space group R-3m, lies 8 meV per atom below the crystal."]}, "run_times": {"this_property": ["Our DFT code, r²SCAN single point (13 atoms, 72 k-points): 11 s on 4 vCPUs (Intel Xeon).", "Our DFT code, HSE06 single point with band energies (13 atoms, 75 k-points, bands at 6 k-points): 98 s on 16 vCPUs (Intel Xeon).", "Our DFT code, r²SCAN single point with band energies (13 atoms, 135 k-points, bands at 4 k-points): 14 s on 4 vCPUs (Intel Xeon).", "Our DFT code, r²SCAN DFPT Γ-point phonons, permittivity and Born charges with their ground state (13 atoms, 5×5×5 k-mesh, further k-points of its own for the field's response): 51 s on 16 vCPUs (AMD EPYC).", "pydefect, finite-size charge corrections, 49 runs: 1 to 3 s each on 4 vCPUs, summing to 99 s.", "Its runs, timed or not, include those on the perfect crystal, and the semilocal search for the defect's structures."]}}